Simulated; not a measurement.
{"formula": "C3H6AuIN2S", "space_group": "P2_1/c", "property": "spin–orbit splittings at the band edges", "method": {"name": "r²SCAN with spin–orbit coupling", "program": "dft", "known_error": "In our tests on 11 semiconductors with no atom heavier than tellurium, r²SCAN's split-off energies were typically 5% under the measured ones (in Carrier and Wei, arXiv:cond-mat/0403409), while its gaps are usually too narrow, and its spin splittings have had only one test against measurement (Sakano et al., arXiv:1205.3005)."}, "notes": ["The bands, and so the gap, were made self-consistent with spin–orbit coupling, with no atom moved.", "The crystal has an inversion, which with time reversal keeps every level twofold, so no band's spins are split.", "Coordinates of k are in the reciprocal axes of the conventional cell.", "The remaining notes are on the crystal's structure and ground state.", "In our tests on compounds of Rh, Ir, Pd, Pt or Au with oxygen or a halogen, the gap in r²SCAN+rVV10 was typically 30 to 50% narrower than HSE06's, which may itself be too wide.", "With spin–orbit coupling a gap in r²SCAN+rVV10 is usually too narrow, so it needn't be nearer the real one than the gap without."], "caution": "The crystal's structure or ground state is in some doubt; see the notes after the results.", "values": {"r²SCAN_gap_without_the_coupling_eV": 2.96, "r²SCAN_gap_with_the_coupling_eV": 2.8, "valence_top_at": "Γ", "conduction_bottom_at": "near k = (0.08, 0, −0.5)", "valence_spin_splitting_meV": 0, "valence_spin_splitting_coefficient_α_eV_Å": 0, "conduction_spin_splitting_meV": 0, "conduction_spin_splitting_coefficient_α_eV_Å": 0}, "structure": {"cell": {"a": 6.321, "b": 14.105, "c": 8.197, "beta": 100.31}, "sites": [["Au", "2a", 0, 0, 0], ["Au", "2b", 0.5, 0, 0], ["C", "4e", 0.0176, 0.1159, 0.6554], ["C", "4e", 0.128, 0.1618, 0.413], ["C", "4e", 0.2852, 0.0877, 0.5031], ["N", "4e", 0.0111, 0.6798, 0.9657], ["N", "4e", 0.1744, 0.056, 0.6362], ["H", "4e", 0.0339, 0.1344, 0.2974], ["H", "4e", 0.1328, 0.7275, 0.9821], ["H", "4e", 0.2089, 0.2267, 0.3865], ["H", "4e", 0.244, 0.0129, 0.7297], ["H", "4e", 0.3094, 0.0288, 0.4223], ["H", "4e", 0.4408, 0.1189, 0.556], ["S", "4e", 0.1382, 0.6133, 0.6935], ["I", "4e", 0.461, 0.6634, 0.3553]], "relaxed_in": "r²SCAN+rVV10", "starting_structure": "a measured one from the Crystallography Open Database"}, "ground_state": {"method": "r²SCAN+rVV10", "program": "dft", "energy_above_hull_meV_per_atom": 146, "magnetic_order": "none"}, "notes_on_the_results": {"notes": ["Without the coupling, neither edge is a threefold level that lies clear of the other bands, so no split-off energy is given.", "The remaining notes are on the crystal's structure and ground state.", "The ground state's band edges weren't searched for again with spin–orbit coupling, so its gap with that may be too wide."]}, "run_times": {"this_property": ["r²SCAN single point, 2 runs (56 atoms): 11 s (20 k-points) and 20 s (60 k-points) on 16 vCPUs (AMD EPYC).", "r²SCAN single point with band energies, 6 runs (56 atoms, 20 k-points): from 23 s (bands at 35 k-points) to 39 s (bands at 81 k-points) on 16 vCPUs (AMD EPYC), summing to 2.7 min.", "r²SCAN+SOC single point with band energies (56 atoms, 20 k-points, with a search for the band edges over many further k-points): 47 s on 16 vCPUs (AMD EPYC).", "Together these used 65 vCPU-minutes."]}}